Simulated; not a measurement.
{"formula": "RuIn3", "space_group": "P4_2/mnm", "property": "sound speeds, the Debye temperature, and rough estimates of the thermal conductivity", "method": {"name": "Christoffel's equation for sound, starting from the crystal as relaxed in r²SCAN+D4", "program": "dft", "run_in": "r²SCAN+D4", "by_quantity": ["Debye temperature, longitudinal speed of sound, transverse speed of sound: r²SCAN+D4, from the elastic constants"], "in_general": "The elastic constants, from strained cells in the ground state's own method, give the speeds and the Debye temperature. Cahill's model gives the conductivity of a glass, and Slack's formula a rough one for the crystal, with no scattering calculated and the anharmonicity guessed from Poisson's ratio. In our test on 51 measured crystals, with r²SCAN's elastic constants, Slack's was typically off by a factor of 2.6, either way. The ground state's own program gives the stresses. Our own scripts fit the elastic constants to them, and apply the published formulas."}, "values": {"longitudinal_sound_speed_of_a_polycrystal_in_km/s": 4.53, "shear_sound_speed_of_a_polycrystal_in_km/s": 2.57, "Debye_mean_of_the_sound_speeds_in_km/s": 2.84, "highest_sound_speed_in_any_direction_in_km/s": 4.76, "lowest_sound_speed_in_any_direction_in_km/s": 2.1, "acoustic_impedance_of_a_polycrystal_in_MRayl": 37.6, "Debye_temperature_from_the_elastic_constants_in_K": 300, "least_lattice_thermal_conductivity_at_300_K_by_Cahill's_model_in_W/(m_K)": 0.64, "lattice_thermal_conductivity_at_300_K_by_Slack's_formula_in_W/(m_K)": 5.8}, "structure": {"cell": {"a": 7.006, "c": 7.267}, "sites": [["Ru", "4f", 0.1558, 0.1558, 0], ["In", "4c", 0, 0.5, 0], ["In", "8j", 0.3448, 0.3448, 0.2633]], "relaxed_in": "r²SCAN+D4", "starting_structure": "a calculated one from the Materials Project"}, "notes_on_the_results": {"notes": ["Sound, from the elastic constants by the DFT code's r²SCAN+D4: in a polycrystal 4.53 km/s lengthwise and 2.57 in shear, from a bulk modulus of 97.0 GPa, a shear modulus of 54.8 GPa and a density of 8.30 g/cm³. Its acoustic impedance is 37.6 MRayl.", "The three waves' speeds in km/s are 4.53, 2.85 and 2.79 along a; 3.87, 2.85 and 2.85 along c. Over all directions they range from 2.10 to 4.76.", "Debye temperature: 300 K, from a mean speed of 2.84 km/s, which is over the single crystal's directions and weights the slowest waves most.", "Cahill's model gives 0.64 W/(m K) at 300 K for the conductivity that its lattice would have as a glass, which is roughly the least that it could have.", "Slack's formula gives 5.8 W/(m K) at 300 K, for 16 atoms in the primitive cell and a Grüneisen parameter of 1.56, which is only guessed from Poisson's ratio, 0.26. No scattering of phonons was calculated.", "A scan of these strained cells with the program dftd4 found no sharp step in D4."]}, "run_times": {"this_calculation": ["r²SCAN+D4 relaxation in a fixed cell for the elastic constants, 5 runs (16 atoms, 10×10×10 k-mesh): from 65 s (3 steps) to 7.3 min (4 steps) on 16 vCPUs, summing to 16 min.", "dftd4, D4 dispersion coefficients under strain (16 atoms): 2 s on 4 vCPUs (Intel Xeon).", "Together these used 4.3 vCPU-hours."]}}